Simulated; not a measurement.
{"formula": "La4GeSbS2", "space_group": "P2/m", "property": "relaxed structure and formation energy", "method": {"name": "r²SCAN+rVV10", "program": "dft"}, "notes": ["A learned potential took the relaxation's first steps, and DFT finished it. No distortion of lower symmetry was looked for, except any that an order of spins or orbitals brings, so the crystal may be unstable against one.", "The values with spin–orbit coupling rest on a further run, with no atom moved. All the others leave it out.", "The hull is built from a list of measured and predicted phases of these elements, in the same method. Most of those were relaxed by a learned potential and then loosely by DFT, which in a few left the potential's cell as it was.", "The states at the Fermi level are averaged over about 0.1 eV.", "A label such as La1 counts that element's sites, in the structure's order.", "Our list of phases has no other structure of this formula, so none was compared."], "values": {"formation_energy_eV_per_atom": -1.843, "energy_above_hull_meV_per_atom": 51, "cohesive_energy_eV_per_atom": 5.58, "band_gap_eV": 0.0, "states_at_fermi_level_per_eV_per_atom": 0.3, "unenhanced_sommerfeld_coefficient_mJ_per_K2_per_mol_of_atoms": 0.7, "density_g_per_cm3": 5.81, "volume_Å3_per_atom": 29.1, "magnetic_order": "none", "formation_energy_with_spin_orbit_eV_per_atom": -1.845, "band_gap_with_spin_orbit_eV": 0.0, "states_at_fermi_level_with_spin_orbit_per_eV_per_atom": 0.3, "dimensions_of_bonding": 3, "is_polar": false, "nearest_neighbours_Å": {"La–S": 3.0, "La–Ge": 3.06, "La–Sb": 3.15}, "neighbours": {"La1": "3 S (2 at 3.00 and 1 at 3.10 Å), 1 Ge at 3.06 Å and 2 Sb at 3.15 Å", "La2": "3 S (1 at 3.01 and 2 at 3.08 Å), 2 Ge at 3.07 Å and 1 Sb at 3.15 Å", "Ge": "6 La (2 at 3.06 and 4 at 3.07 Å) [octahedron]", "Sb": "6 La at 3.15 Å [octahedron]", "S1": "6 La (4 at 3.00 and 2 at 3.01 Å) [SLa₆ octahedron, angles 87 to 93°]", "S2": "6 La (4 at 3.08 and 2 at 3.10 Å) [SLa₆ octahedron, angles 87 to 93°]"}, "lowest_mixture_of_other_formulas": [{"formula": "La3GeS2", "space_group": "Immm", "share_of_atoms": 0.75, "formation_energy_eV_per_atom": -2.019, "structure_is_by_analogy": true}, {"formula": "LaSb", "space_group": "Fm-3m", "share_of_atoms": 0.25, "formation_energy_eV_per_atom": -1.52, "structure_is_from": "the Materials Project"}], "energy_above_that_mixture_meV_per_atom": 51}, "structure": {"cell": {"a": 7.451, "b": 4.368, "c": 7.599, "beta": 109.75}, "sites": [["La", "2m", 0.2604, 0, 0.7632], ["La", "2n", 0.2548, 0.5, 0.2432], ["Ge", "1a", 0, 0, 0], ["Sb", "1f", 0, 0.5, 0.5], ["S", "1e", 0.5, 0.5, 0], ["S", "1g", 0.5, 0, 0.5]], "relaxed_in": "r²SCAN+rVV10", "before_relaxation": {"source": "a calculated one from the Alexandria database", "space_group": "P2/m", "cell": {"a": 7.475, "b": 4.375, "c": 7.608, "beta": 109.68}, "sites": [["La", "2m", 0.2618, 0, 0.7633], ["La", "2n", 0.2559, 0.5, 0.2439], ["Ge", "1a", 0, 0, 0], ["Sb", "1f", 0, 0.5, 0.5], ["S", "1e", 0.5, 0.5, 0], ["S", "1g", 0.5, 0, 0.5]]}}, "notes_on_the_results": {"notes": ["Through its 3 S, each La shares edges with 3 La, and corners with 9 La (La–S–La 90 to 180°). That count leaves out Ge and Sb.", "The formation energy is relative to double hcp La, diamond Ge, rhombohedral Sb and orthorhombic S₈.", "No lower state came from starting with parallel spins."], "on_the_method": {"known_error": "On compounds with a large volume per atom in our tests, it missed measured formation enthalpies by 0.06 eV per atom and volumes by 1.7% on average. Its competing phases and elements may have used any of our builds. Put on one zero, their energies agreed within 0.13 meV per atom in nine of ten, but about one magnetic run in fifty ended in another state."}}, "run_times": {"relaxation_and_ground_state": ["The learned potential PET-MAD, first guess at the structure, which DFT may not use (8 atoms): 12 s on 4 vCPUs (AMD EPYC).", "r²SCAN+rVV10 single point, 2 runs (8 atoms): 17 s (48 k-points, spin-polarised) and 17 s (128 k-points, light settings) on 4 vCPUs (Intel Xeon).", "r²SCAN+rVV10 single point, 3 runs (8 atoms): from 7 s (128 k-points, spin-polarised, light settings) to 12 s (384 k-points) on 16 vCPUs (AMD EPYC), summing to 27 s.", "r²SCAN+rVV10 relaxation (8 atoms, 168 k-points, 5 steps): 15 s on 16 vCPUs (AMD EPYC).", "r²SCAN+rVV10 single point with band energies (8 atoms, 210 k-points, bands at 297 k-points): 14 s on 16 vCPUs (AMD EPYC).", "r²SCAN+rVV10 single point with density of states (8 atoms, 80 k-points, 640-point k-mesh for the density of states): 9 s on 16 vCPUs (AMD EPYC).", "r²SCAN+rVV10+SOC single point with density of states (8 atoms, 80 k-points, 640-point k-mesh for the density of states): 34 s on 16 vCPUs (AMD EPYC).", "Together these used 29 vCPU-minutes."]}}